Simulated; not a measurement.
{"formula": "Mg3HgS4", "space_group": "Pmn2_1", "property": "point defect", "of": {"defect": "S on Hg's site"}, "method": {"name": "r²SCAN supercell at one k-point, searched from several starting structures in PBEsol, corrected for its size, and set against HSE06's band edges", "program": "VASP 6.6.1, with our DFT code for the band edges and the permittivity, and pydefect 0.10.1 for the correction", "known_error": "This sort of defect wasn't checked systematically, but donors' levels deeper than 0.1 eV were 0.4 eV from measured ones on average, and anion vacancies' 0.6 eV; formation energies were 0.5 eV off for Schottky and Frenkel pairs, nearly all in halides, and a like calculation of neutral oxygen vacancies was 0.8 eV off."}, "notes": ["Charges from +4 to −2 were calculated, in a supercell of 48 atoms whose images lie 9.6 Å apart. There, at one mean-value k-point, away from Γ, VASP relaxed 28 defect structures with PBEsol, and then, with r²SCAN, the best at each charge that the defect held. A relaxation stops, often at its first step in the second functional, once it is predicted to gain under 4 meV more in the first or 8 meV in the second, and that gain is counted. One that runs out of steps may have up to 50 meV left. The size correction (after Kumagai and Oba) uses a static permittivity of 8.0 to 8.7 by axis.", "The remaining notes are on the crystal's structure and ground state.", "The gap in r²SCAN is typically 20 to 30% too narrow, by our tests."], "caution": "Some of these results are doubtful; see the notes after them.", "values": {"host_band_gap_eV": 3.22, "stable_charges": [2, 1, 0, -1, -2], "transition_levels": [{"charges": "+2/+1", "above_valence_band_eV": 0.44, "below_conduction_band_eV": 2.78}, {"charges": "+1/0", "above_valence_band_eV": 0.92, "below_conduction_band_eV": 2.3}, {"charges": "0/-1", "above_valence_band_eV": 2.09, "below_conduction_band_eV": 1.13}, {"charges": "-1/-2", "above_valence_band_eV": 2.23, "below_conduction_band_eV": 0.99}], "formation_energy_with_fermi_level_at_valence_band_top_eV": {"+3": 1.02, "+2": 0.84, "+1": 1.28, "0": 2.2, "-1": 4.29, "-2": 6.53}, "formation_energy_with_fermi_level_in_mid_gap_eV": 2.2, "growth_for_these_energies": {"favours_the_defect": "most", "chemical_potentials_from_elements_at_0_K_eV": {"S": 0.0, "Hg": -0.48}, "in_equilibrium_with": ["the phases into which the crystal would decompose, in its place", "elemental S", "solid HgS from the Materials Project"]}, "opposite_growth": {"chemical_potentials_from_elements_at_0_K_eV": {"S": -0.48, "Hg": 0.0}, "in_equilibrium_with": ["the phases into which the crystal would decompose, in its place", "elemental Hg", "solid HgS from the Materials Project"], "adds_to_formation_energy_eV": 0.96}, "unpaired_electrons": {"+2": 0, "+1": 1, "0": 0, "-1": 1, "-2": 0}, "capture_of_a_carrier": {"charge_before": -1, "captures": "hole", "zero_phonon_line_eV": 2.09, "relaxation_energy_eV": 1.01, "mean_phonon_energy_meV": 20, "huang_rhys_factor": 51.8, "classical_barrier_to_nonradiative_capture_eV": 0.29, "emission_peak_if_radiative_eV": 1.08, "emission_width_at_300_K_eV": 0.55}}, "structure": {"cell": {"a": 8.114, "b": 7.025, "c": 6.585}, "sites": [["Mg", "2a", 0, 0.1684, 0], ["Mg", "4b", 0.2501, 0.6662, 0.0005], ["Hg", "2a", 0, 0.8333, 0.4975], ["S", "2a", 0, 0.1791, 0.6277], ["S", "2a", 0, 0.8351, 0.1064], ["S", "4b", 0.2413, 0.3389, 0.1282]], "relaxed_in": "r²SCAN", "starting_structure": "a calculated one from the Alexandria database"}, "ground_state": {"method": "r²SCAN", "program": "our DFT code", "energy_above_hull_meV_per_atom": 29, "magnetic_order": "none"}, "notes_on_the_results": {"notes": ["Aligned by the mean electrostatic potential, HSE06's valence-band top lies 0.41 eV below r²SCAN's, and its conduction-band bottom 0.14 eV above r²SCAN's, whose gap is 2.67 eV with the supercell's settings. These values leave out spin–orbit coupling, which hardly changes the ground state's gap. Unless it is said below, a deep level stays put while those edges move, so its depth changes by that edge's shift.", "At a charge of +2, it has 4 S at 2.15 to 2.74 Å, where Hg had 4 S at 2.57 Å. At a charge of +1, with one unpaired electron and 69% of the atoms' spin on two S, it has 3 S at 2.20 to 2.57 Å, where Hg had 4 S at 2.57 Å (of which 1 S is now 3.03 Å away), and lies 0.5 Å off the site. At a charge of 0, it has 3 S at 2.36 to 2.41 Å, where Hg had 4 S at 2.57 Å (of which 1 S is now 3.45 Å away), and lies 0.9 Å off the site. At a charge of −1, with one unpaired electron and 55% of the atoms' spin on one S, it has 1 S at 2.11 Å, where Hg had 4 S at 2.57 Å (of which 3 S are now 2.93 to 3.62 Å away), and lies 1.2 Å off the site. At a charge of −2, it has 2 S at 2.23 to 2.76 Å and 1 Mg at 2.64 Å, where Hg had 4 S at 2.57 Å (of which 2 S are now 3.61 to 3.78 Å away), and lies 1.6 Å off the site.", "These energies put the crystal 29 meV per atom above its competing phases of other formulas, which is within the functional's error, so it is taken as level with them, which narrows the chemical potentials' range or fixes them.", "At a charge of −1 the defect can capture a hole from the valence-band top, which frees 2.09 eV. The atoms then move, by 6.0 amu^½ Å in mass-weighted distance, and give 1.01 eV to phonons, so the emission peaks at 1.08 eV. Of that relaxation, 0.17 eV is the correction for the cell's size, mostly for the ions' polarisation beyond it. The motion and its forces are only those within the cell. By the forces that set off that motion, the phonons' mean energy is 20 meV, and so the Huang–Rhys factor is 52. That makes the band 0.33 eV wide at half its height in the cold, and 0.55 eV at 300 K. The two states' parabolas cross 0.29 eV up, which is the classical barrier to capture without light. Any error in HSE06's gap passes into these energies. Stiff modes rule the phonons' mean energy, so the Huang–Rhys factor is a lower bound. The hole is taken from its band's edge, though by this method it first traps itself in this crystal, by 0.28 eV, which would lower the zero-phonon line by as much. In our tests in GaN, this method's emission peaks were 0.15 to 0.9 eV too low.", "With the Fermi level at the valence-band top, the formation energy is 2.15 eV at a charge of +4. By these runs that charge is never stable, and in a larger cell the defect may not keep it.", "The size correction reaches 1.9 eV, so the energy at a charge of +3 is less sure. The charge −1 is stable by only 0.07 eV, which is within this method's error, so it may not be stable at all. Only the nearest neighbours are listed, so longer bonds may be left out. HSE06 often makes so wide a gap too narrow, by a few tenths of an eV or, in the widest, by over 2 eV, so levels may lie further from one edge or both than is given, and one just inside the true gap may be missed. The edges' error also passes into the formation energies of charged states, and of those with a shallow or localised carrier."]}, "run_times": {"this_property": ["Our DFT code, r²SCAN single point (16 atoms, 36 k-points): 15 s on 4 vCPUs (AMD EPYC).", "Our DFT code, HSE06 single point (16 atoms, 36 k-points): 96 s on 16 vCPUs (AMD EPYC).", "Our DFT code, r²SCAN single point with band energies (16 atoms, 54 k-points, bands at 4 k-points): 17 s on 4 vCPUs (AMD EPYC).", "Our DFT code, r²SCAN DFPT Γ-point phonons, permittivity and Born charges with their ground state (16 atoms, 48 k-points, further k-points of its own for the field's response): 66 s on 16 vCPUs (AMD EPYC).", "pydefect, finite-size charge corrections, 29 runs: 2 to 3 s each on 4 vCPUs, summing to 59 s.", "Its runs, timed or not, include those on the perfect crystal, and any on an element, but not those behind its hull of competing phases."]}}